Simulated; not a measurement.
{"formula": "Ta2Nb5Ga", "space_group": "I4/mmm", "property": "relaxed structure and formation energy", "method": {"name": "r²SCAN", "program": "dft", "known_error": "On alloys and other crystals with few anions or none in our tests, it missed measured formation enthalpies by 0.05 eV per atom and volumes by 1.5% on average. Its competing phases and elements may have used any of our builds. Put on one zero, their energies agreed within 0.13 meV per atom in nine of ten, but about one magnetic run in fifty ended in another state."}, "notes": ["A learned potential took the relaxation's first steps, and DFT finished it. No distortion of lower symmetry was looked for, except any that an order of spins or orbitals brings, so the crystal may be unstable against one.", "The values with spin–orbit coupling rest on a further run, with no atom moved. All the others leave it out.", "The hull is built from a list of measured and predicted phases of these elements, in the same method. Most of those were relaxed by a learned potential and then loosely by DFT, which in a few left the potential's cell as it was.", "In our tests the cohesive energies of 22 transition metals missed by 0.4 eV per atom on average, and a compound carries its elements' errors in proportion.", "The states at the Fermi level are averaged over about 0.1 eV.", "A label such as Nb1 counts that element's sites, in the structure's order.", "The formation energy is relative to bcc Ta, bcc Nb and α-Ga.", "Our list of phases has no other structure of this formula, so none was compared."], "values": {"formation_energy_eV_per_atom": -0.054, "energy_above_hull_meV_per_atom": 92, "cohesive_energy_eV_per_atom": 6.42, "band_gap_eV": 0.0, "states_at_fermi_level_per_eV_per_atom": 1.18, "unenhanced_sommerfeld_coefficient_mJ_per_K2_per_mol_of_atoms": 2.78, "density_g_per_cm3": 10.47, "volume_Å3_per_atom": 17.77, "magnetic_order": "none", "formation_energy_with_spin_orbit_eV_per_atom": -0.057, "band_gap_with_spin_orbit_eV": 0.0, "states_at_fermi_level_with_spin_orbit_per_eV_per_atom": 1.17, "dimensions_of_bonding": 3, "is_polar": false, "nearest_neighbours_Å": {"Ta–Nb": 2.83, "Nb–Ga": 2.85, "Nb–Nb": 2.85}, "neighbours": {"Ta": "9 Nb (4 at 2.83, 4 at 2.86 and 1 at 3.27 Å), 4 Ta at 3.28 Å and 1 Ga at 3.33 Å", "Nb1": "8 Nb at 2.85 Å, 2 Ta at 3.27 Å and 4 Ga at 3.28 Å", "Nb2": "4 Ta (2 at 2.83 and 2 at 2.86 Å), 8 Nb (2 at 2.85 and 6 at 3.28 to 3.31 Å) and 2 Ga at 2.85 Å", "Ga": "12 Nb (8 at 2.85 and 4 at 3.28 Å) and 2 Ta at 3.33 Å"}, "lowest_mixture_of_other_formulas": [{"formula": "TaNb6Ga", "space_group": "Pm-3", "share_of_atoms": 0.778, "formation_energy_eV_per_atom": -0.146, "structure_is_from": "Alexandria"}, {"formula": "Ta", "space_group": "P-42_1m", "share_of_atoms": 0.153, "formation_energy_eV_per_atom": -0.01, "lies_below_the_elements_reference": true, "structure_is_from": "the Materials Project"}, {"formula": "Nb3Ga2", "space_group": "P4/mbm", "share_of_atoms": 0.069, "formation_energy_eV_per_atom": -0.449, "structure_is_from": "the Materials Project"}], "energy_above_that_mixture_meV_per_atom": 92}, "structure": {"cell": {"a": 4.642, "c": 13.194}, "sites": [["Ta", "4e", 0, 0, 0.2477], ["Nb", "2a", 0, 0, 0], ["Nb", "8g", 0, 0.5, 0.1254], ["Ga", "2b", 0, 0, 0.5]], "relaxed_in": "r²SCAN", "before_relaxation": {"source": "a calculated one from the Alexandria database", "space_group": "I4/mmm", "cell": {"a": 4.665, "c": 13.274}, "sites": [["Ta", "4e", 0, 0, 0.2477], ["Nb", "2a", 0, 0, 0], ["Nb", "8g", 0, 0.5, 0.1259], ["Ga", "2b", 0, 0, 0.5]]}}, "notes_on_the_results": {"notes": ["No lower state came from starting with parallel or opposed spins."]}, "run_times": {"relaxation_and_ground_state": ["The learned potential PET-MAD, first guess at the structure, which DFT may not use (8 atoms): 13 s on 4 vCPUs (AMD EPYC).", "r²SCAN single point, 17 runs: from 8 s (8 atoms, 243 k-points, light settings) to 34 s (8 atoms, 243 k-points, spin-polarised, light settings) on 4 vCPUs (Intel Xeon), summing to 5.8 min.", "r²SCAN relaxation (8 atoms, 256 k-points, 6 steps): 30 s on 4 vCPUs (Intel Xeon).", "r²SCAN single point with band energies (8 atoms, 288 k-points, bands at 153 k-points): 18 s on 4 vCPUs (Intel Xeon).", "r²SCAN single point with density of states (8 atoms, 147 k-points, 1,176-point k-mesh for the density of states): 13 s on 4 vCPUs (Intel Xeon).", "r²SCAN+SOC single point with density of states (8 atoms, 147 k-points, 1,176-point k-mesh for the density of states): 10 s on 16 vCPUs (AMD EPYC).", "Together these used 31 vCPU-minutes."]}}